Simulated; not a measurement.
{"formula": "Cs3InSb2", "space_group": "Ibam", "property": "electric field gradients and quadrupole couplings", "method": {"name": "r²SCAN+rVV10", "program": "dft", "known_error": "In our tests on 74 crystals, 83 quadrupole couplings of various elements lay typically 10% from the measured ones, and within 25% four times in five, though small ones can be far off."}, "notes": ["The gradients are for atoms at rest. Vzz is the tensor's principal value of largest size. A coupling is the size of eQVzz/h, for the isotope's tabulated quadrupole moment Q (Stone, IAEA, INDC(NDS)-0833, 2021). A site's number counts its element's sites in the structure's order.", "Spin–orbit coupling is left out, which can move the gradients at and beside In and Sb. In our tests it moved some heavy elements' by next to nothing, and Bi's in Bi₂Se₃ by over half.", "The remaining notes are on the crystal's structure and ground state.", "Without spin–orbit coupling, a narrow gap in r²SCAN+rVV10 of a compound of Sb, Te, Hg or Tl can be too wide as well as too narrow."], "structure": {"cell": {"a": 8.871, "b": 16.301, "c": 7.633}, "sites": [["Cs", "4a", 0, 0, 0.25], ["Cs", "8j", 0.2215, 0.3293, 0], ["In", "4b", 0.5, 0, 0.25], ["Sb", "8j", 0.1782, 0.5955, 0]], "relaxed_in": "r²SCAN+rVV10", "starting_structure": "a calculated one from the Open Quantum Materials Database"}, "values": {"sites": {"Cs1": {"Vzz_1e21_V_per_m2": -13.5, "asymmetry": 0.2, "isotope": "133Cs", "quadrupole_coupling_size_MHz": 1.12, "highest_NQR_line_MHz": 0.239}, "Cs2": {"Vzz_1e21_V_per_m2": -9.26, "asymmetry": 0.71, "isotope": "133Cs", "quadrupole_coupling_size_MHz": 0.768, "highest_NQR_line_MHz": 0.156}, "In": {"Vzz_1e21_V_per_m2": 0.35, "asymmetry": 0.07, "isotope": "115In", "quadrupole_coupling_size_MHz": 6.47, "highest_NQR_line_MHz": 1.08}, "Sb": {"Vzz_1e21_V_per_m2": -26.3, "asymmetry": 0.2, "Vzz_axis": "at 88° to its shortest bond (to In)", "isotope": "121Sb", "quadrupole_coupling_size_MHz": 345, "highest_NQR_line_MHz": 103}}}, "ground_state": {"method": "r²SCAN+rVV10", "program": "dft", "energy_above_hull_meV_per_atom": 0, "magnetic_order": "none"}, "notes_on_the_results": {"notes": ["By Löwdin's projections, Sb's p orbital along the axis of Vzz holds 1.43 electrons, and the two across it 1.16 each on average. These counts move charge from anions to cations, so they compare only between sites with like neighbours, and to about 0.03 electron. In our tests such counts followed large changes of a gradient, but not always those of about 10%."]}, "run_times": {"this_property": ["r²SCAN+rVV10 single point with electric field gradients (12 atoms, 75 k-points): 52 s on 4 vCPUs (Intel Xeon).", "r²SCAN+rVV10 single point (12 atoms, 75 k-points): 56 s on 4 vCPUs (Intel Xeon).", "Together these used 7.2 vCPU-minutes."]}}